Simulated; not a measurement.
{"formula": "Co6AuP4", "space_group": "P-6m2", "property": "orbital make-up of the electronic states", "method": {"name": "r²SCAN, with Löwdin's projections of the states", "program": "our DFT code", "known_error": "In our tests on 61 crystals, our DFT code and VASP agreed within 0.05 eV on a centre and 1 point on a share nine times in ten, but another choice of orbitals often changes a share by 10 to 60% of itself, and typically moves a centre by 0.1 eV, or by 0.3 for an early metal's d and 0.7 for a metal's p."}, "notes": ["Our DFT code projects the states on free atoms' orbitals, made orthogonal by Löwdin's method, and our own script averages over energy, so counts and shares are approximate.", "A shell's centre is the mean energy of the middle 80% of its filled states, over all its element's atoms, and its marks are the means around their 10% and 90% points. Its count includes its share of the bonds, so a formally empty shell has one too.", "Energies are from the Fermi level, and states are counted down to −12 eV, or −17 for P 3p. A shell may have gaps between its marks, so its centre is a mean and needn't be a level. Weight in a distant band can pull a mark far out, and the centre too.", "Densities of states are of both spins, and are converged to about 5%, except beside narrow peaks and in dips. Those at the Fermi level are averaged over about 0.1 eV, so beside a steep edge they take in its tail.", "The rest of the states lies in shells that aren't named, such as most elements' outer s, or in no orbital, as between the atoms. Most metals' empty p shells aren't projected on, so their neighbours' counts and shares take in part of that weight.", "These states are calculated without spin–orbit coupling, which would split Au 5d.", "The remaining notes are on the crystal's structure and ground state.", "r²SCAN puts the magnetic metals Cr, Fe and Co too low in energy beside many of their compounds, so one that has been made can seem unstable, most of all where that element is among its competing phases.", "r²SCAN can give a metal moments that are too large, or that the real one lacks, and can choose the wrong order."], "caution": "The crystal's structure or ground state is in some doubt; see the notes after the results.", "values": {"filled_shells": {"Co 3d": {"electrons_per_atom": 8.0, "centre_eV": -2.3, "lower_mark_eV": -5.0, "upper_mark_eV": -0.9}, "Au 5d": {"electrons_per_atom": 9.5, "centre_eV": -5.39, "lower_mark_eV": -7.3, "upper_mark_eV": -2.8}, "P 3p": {"electrons_per_atom": 3.7, "centre_eV": -5.81, "lower_mark_eV": -8.2, "upper_mark_eV": -2.6}}, "states_at_the_fermi_level_per_eV_per_atom": 0.27, "mean_states_per_eV_per_atom_in_ranges_from_the_fermi_level": {"−1.5 to 0 eV": 1.04, "−0.3 to 0 eV": 0.2, "0 to 0.3 eV": 0.36, "0 to 1.5 eV": 0.53}, "shares_at_the_fermi_level_percent": {"Co 3d": 78, "P 3p": 12, "Au 5d": 1, "the rest": 9}, "states_at_the_fermi_level_per_eV_per_atom_of_its_element": {"Co 3d": 0.39, "Au 5d": 0.032, "P 3p": 0.089}}, "structure": {"cell": {"a": 6.582, "c": 3.29}, "sites": [["Co", "3j", 0.5365, 0.4635, 0], ["Co", "3k", 0.1955, 0.8045, 0.5], ["Au", "1a", 0, 0, 0], ["P", "1c", "1/3", "2/3", 0], ["P", "3k", 0.8126, 0.1874, 0.5]], "relaxed_in": "r²SCAN", "starting_structure": "a calculated one from the Open Quantum Materials Database"}, "ground_state": {"method": "r²SCAN", "program": "our DFT code", "energy_above_hull_meV_per_atom": 83, "magnetic_order": "antiferromagnetic", "kind_of_order_is_decided_in_this_method": false}, "notes_on_the_results": {"notes": ["Within 1.5 eV of the Fermi level the density of states, per eV and atom and averaged over about 0.1 eV, is highest (2.41) at −1.35 eV. It stays above half of that from −2.03 to −1.02 eV, which reaches beyond those 1.5 eV. Within 1.5 eV of the Fermi level it is lowest (0.20) at −0.15 eV.", "The remaining notes are on the crystal's structure and ground state.", "The magnetic order is undecided, since the lowest states are too close to rank with confidence."]}, "run_times": {"this_property": ["Our DFT code, r²SCAN single point with density of states (22 atoms, 6×6×6 k-mesh, 12×12×12 k-mesh for the density of states, spin-polarised): 3.5 min on 16 vCPUs (AMD EPYC)."]}}